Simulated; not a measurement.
{"material": "amorphous Zr₇₉La₂₁ oxynitride with 11% N", "nominal_atomic_percent": {"La": 7.51, "N": 7.07, "O": 57.17, "Zr": 28.25}, "how_its_cells_were_made": "The learned potential PET-MAD-S 1.6 cooled 6 melts of about 99 atoms (starting temperature 3500 to 4200 K) at 77 to 280 K/ps, with its pressure corrected to DFT's, to 45% of their starting temperature, and then to 300 K in a few ps. VASP, in r²SCAN+rVV10 without spin, then relaxed each glass's atoms and volume at 0 K. Springs kept the hot anions from pairing. So fast a quench leaves more disorder than a real glass has, and the composition may really crystallise or unmix.", "cell": "Number 4 of 6. One cell's values scatter about the glass's.", "atoms_in_the_cell": {"La": 7, "N": 7, "O": 56, "Zr": 28}, "structure": {"method": "A learned potential's quench, last relaxed in r²SCAN+rVV10 by our DFT code.", "cubic_cell_side_angstrom": 10.949, "positions_angstrom": {"La": [[10.14, 0.22, 5.83], [7.1, 6.18, 8.78], [2.4, 2.92, 10.63], [6.19, 0.54, 5.62], [4.14, 3.42, 3.54], [8.44, 9.99, 2.44], [8.57, 6.18, 2.52]], "N": [[10.62, 7.01, 9.19], [5.54, 10.15, 8.81], [2.45, 9.73, 8.7], [10.39, 5.39, 1.12], [2.93, 4.42, 1.56], [0.36, 5.09, 6.69], [10.57, 8.58, 6.46]], "O": [[1.72, 2.61, 3.64], [7.46, 0.78, 9.83], [3.62, 3.07, 5.98], [8.14, 3.08, 1.15], [2.41, 5.56, 5.11], [4.03, 10.69, 6.47], [0.34, 2.94, 1.27], [6.93, 0.72, 3.31], [4.81, 7.16, 8.12], [1.53, 6.83, 2.04], [9.95, 6.67, 4.67], [4.41, 7.38, 2.32], [7.22, 8.14, 10.16], [7.59, 8.22, 7.48], [1.99, 7.27, 7.32], [5.59, 2.35, 1.86], [1.81, 8.41, 4.32], [9.07, 2.61, 6.49], [6.25, 10.13, 1.09], [8.23, 4.0, 9.04], [0.07, 4.31, 4.17], [6.99, 7.92, 2.32], [6.35, 4.66, 2.64], [3.93, 8.45, 0.02], [7.84, 5.38, 0.16], [0.25, 10.94, 8.06], [8.16, 0.15, 7.28], [5.62, 4.88, 7.09], [2.73, 10.13, 2.4], [3.48, 1.7, 8.64], [4.12, 1.0, 3.95], [3.04, 4.76, 8.06], [5.16, 3.26, 10.0], [9.75, 2.05, 9.66], [4.9, 5.75, 4.76], [1.46, 0.79, 10.62], [6.27, 2.92, 4.81], [6.14, 2.01, 7.78], [8.35, 4.33, 4.12], [9.62, 9.61, 9.56], [4.1, 0.66, 0.32], [5.28, 6.01, 0.14], [1.01, 2.19, 6.76], [1.98, 6.39, 10.37], [10.94, 10.47, 3.43], [4.18, 8.15, 5.7], [1.65, 10.85, 5.6], [10.03, 8.17, 1.89], [8.35, 9.62, 4.83], [9.42, 1.8, 3.67], [1.04, 9.1, 0.37], [9.95, 0.45, 1.2], [8.19, 5.61, 6.58], [0.51, 4.05, 9.71], [5.23, 9.71, 3.88], [7.19, 6.9, 4.63]], "Zr": [[5.45, 7.68, 3.92], [3.32, 6.35, 0.91], [2.75, 10.05, 10.75], [10.49, 0.35, 10.25], [9.54, 3.94, 10.75], [3.19, 10.04, 4.59], [0.96, 4.65, 2.36], [7.54, 2.68, 3.06], [9.64, 4.43, 5.77], [0.12, 7.13, 0.24], [1.0, 8.94, 2.54], [1.62, 3.64, 5.58], [4.18, 9.04, 7.81], [8.22, 2.14, 8.27], [6.23, 4.22, 0.64], [5.48, 1.01, 9.73], [1.08, 5.58, 8.58], [8.68, 7.91, 5.81], [4.5, 3.31, 7.79], [5.86, 8.16, 0.64], [3.87, 6.18, 6.59], [6.67, 4.93, 5.26], [5.06, 0.37, 2.25], [2.15, 0.61, 7.42], [0.4, 8.78, 8.28], [7.64, 9.74, 8.85], [0.11, 1.48, 2.69], [0.84, 6.99, 5.54]]}}, "density": {"method": "The volume that VASP's r²SCAN+rVV10 gave after the learned potential's quench.", "known_error": "It was 4% from the measured density (root mean square) in 45 oxide glasses and dense films.", "g_per_cm3": 5.72}, "thermal_conductivity": {"method": "Calculated by the harmonic theory of Allen and Feldman, in r²SCAN+rVV10 without spin, by our plane-wave PAW DFT code. That relaxed the cell's atoms again at its volume, to 0.003 eV/Å, and found its force constants by perturbation theory, at 500 eV and Γ. They were interpolated to 4×4×4 wavevectors, with the long-ranged forces of the Born charges. A mode's diffusivity sums its couplings to the others by the heat flux, and we gave that sum's delta function a Gaussian's standard deviation of 1.1 meV, which is four spacings of the lower half of the modes. The modes have Bose–Einstein statistics, and the structure is frozen at every temperature. Anharmonicity, the long free paths of sound waves, any electrons' heat and a film's interfaces are left out.", "known_error": "It usually reads low, and it failed its check on films. For about 55 bulk oxide glasses at room temperature, it gave a median 0.8 of the measured value, and 0.65 to 1.1 for eight in ten. About a quarter of those were measured as diffusivities, which we multiplied by our own heat capacities. For 19 oxide and nitride films the median was 0.8 too, but that range was 0.5 to 1.6, and it predicted the changes between one laboratory's films no better than assuming none. In–Zn and In–Ga–Zn oxides read 0.45 to 0.75, and no oxide of Hf or Zr could be checked. Other temperatures are nearly unchecked, and the cold values can be much lower still, as Si₃N₄'s was at 100 K.", "at_300_k_w_per_m_k": 0.898, "along_x_y_and_z_at_300_k_w_per_m_k": [0.895, 0.939, 0.861], "by_temperature_w_per_m_k": {"100 K": 0.446, "150 K": 0.626, "200 K": 0.752, "250 K": 0.839, "300 K": 0.898, "400 K": 0.971, "500 K": 1.01, "600 K": 1.03}}, "dielectric_response": {"method": "Perturbation theory in r²SCAN+rVV10 by our DFT code, on a shifted 2×2×2 mesh, with the ions' part from the harmonic modes at Γ. One soft mode can dominate that part in a cell.", "known_error": "These weren't themselves checked against measurements. In 356 oxide cells both constants were a median 2% above those of a method in VASP, whose static constant erred by about 25% against measured oxides. That one was 1.6 to 1.8 times too high for five of nine films with much La or Zr, and only 0.4 to 0.6 of the four highest measured constants, those of Nb₂O₅, SrTa₂O₆, LaLuO₃ and a bismuth borate.", "electronic_dielectric_constant": 4.96, "static_dielectric_constant": 25.4, "mean_born_charges_e": {"La": 4.37, "N": -3.27, "O": -2.66, "Zr": 5.05}}, "notes_on_the_results": {"remarks": ["1 of the 6 melts showed Bragg peaks at first, and ended amorphous only when cooled again, faster."]}, "run_times": ["r²SCAN+rVV10 relaxation, perturbation theory with a field and Allen–Feldman sums in our DFT code (98 atoms): 652 s on 16 vCPUs (AMD EPYC)."]}